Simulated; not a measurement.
{"formula": "Pb3Po2I2", "space_group": "C2/m", "property": "band gap", "method": {"name": "HSE06, without phonons or spin–orbit coupling, but for the values that name the coupling", "program": "dft", "known_error": "In our tests on ten halides of Tl or Pb, HSE06 without spin–orbit coupling missed the measured gap by 0.3 eV on average, either way."}, "notes": ["HSE06's band edges were sought on its k-mesh, at points where the ground state's bands lie at or near their edges, and where its own levels pointed to a narrower gap. So a place that symmetry doesn't fix is usually taken from those bands, and is only rough.", "The change that spin–orbit coupling makes to the gap is from HSE06 made self-consistent with it.", "In our tests on five halides of Tl or Pb, HSE06's gap with the coupling was 0.4 to 1.0 eV narrower than the measured one.", "Coordinates of k are in the reciprocal axes of the conventional cell.", "The remaining notes are on the crystal's structure and ground state.", "Nearly all the compounds of Po from which the hull is built are copies of like elements' compounds, so a missing competing phase is likelier than usual."], "caution": "Some of these results are doubtful; see the notes after them.", "structure": {"cell": {"a": 15.279, "b": 4.649, "c": 7.893, "beta": 99.43}, "sites": [["Pb", "2a", 0, 0, 0], ["Pb", "4i", 0.2606, 0, 0.7798], ["Po", "4i", 0.3788, 0, 0.1478], ["I", "4i", 0.1183, 0, 0.3775]], "relaxed_in": "r²SCAN+rVV10", "starting_structure": "a guess, made by putting other elements into another crystal's structure, with its cell estimated from like compounds, by learned potentials and a fit to DFT's volumes"}, "values": {"band_gap_eV": 1.18, "gap_type": "indirect", "valence_top_at": "zone-boundary point k = (1, 0, −0.5)", "conduction_bottom_at": "near k = (0.86, 0, 0.18)", "least_direct_gap_eV": 1.27, "least_direct_gap_at": "near k = (0.88, 0, 0.23)", "band_gap_with_spin_orbit_eV": 0.07, "least_direct_gap_with_spin_orbit_eV": 0.16}, "ground_state": {"method": "r²SCAN+rVV10", "program": "dft", "energy_above_hull_meV_per_atom": 24, "band_gap_eV": 1.02, "band_gap_with_spin_orbit_eV": 0.0, "magnetic_order": "none"}, "notes_on_the_results": {"notes": ["At their nearest, the two edges' k-points lie 0.27 Å⁻¹ apart.", "In so narrow a gap the coupling may have inverted the bands, which this calculation doesn't check."]}, "run_times": {"this_property": ["HSE06 single point with band energies, 3 runs (7 atoms): from 20 s (16 k-points, bands at 7 k-points) to 37 s (72 k-points, bands at 6 k-points) on 16 vCPUs (Intel Xeon), summing to 84 s.", "HSE06+SOC single point with band energies, 5 runs (7 atoms, 36 k-points): from 4.5 min (bands at 3 k-points) to 13 min (bands at 11 k-points) on 32 vCPUs, summing to 53 min.", "Together these used 29 vCPU-hours."]}}